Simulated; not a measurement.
{"formula": "Ba2Au6InGa", "space_group": "C2/m", "property": "relaxed structure and formation energy", "method": {"name": "r²SCAN", "program": "dft", "known_error": "On alloys and other crystals with few anions or none in our tests, it missed measured formation enthalpies by 0.05 eV per atom and volumes by 1.5% on average. Its competing phases and elements may have used any of our builds. Put on one zero, their energies agreed within 0.13 meV per atom in nine of ten, but about one magnetic run in fifty ended in another state."}, "notes": ["A learned potential took the relaxation's first steps, and DFT finished it. No distortion of lower symmetry was looked for, except any that an order of spins or orbitals brings, so the crystal may be unstable against one.", "The values with spin–orbit coupling rest on a further run, with no atom moved. All the others leave it out.", "The hull is built from a list of measured and predicted phases of these elements, in the same method. Most of those were relaxed by a learned potential and then loosely by DFT, which in a few left the potential's cell as it was.", "In our tests the cohesive energies of 22 transition metals missed by 0.4 eV per atom on average, and a compound carries its elements' errors in proportion.", "The states at the Fermi level are averaged over about 0.1 eV.", "A label such as Au1 counts that element's sites, in the structure's order.", "The formation energy is relative to bcc Ba, fcc Au, tetragonal In and α-Ga.", "Our list of phases has no other structure of this formula, so none was compared."], "values": {"formation_energy_eV_per_atom": -0.563, "energy_above_hull_meV_per_atom": 67, "cohesive_energy_eV_per_atom": 3.55, "band_gap_eV": 0.0, "states_at_fermi_level_per_eV_per_atom": 0.34, "unenhanced_sommerfeld_coefficient_mJ_per_K2_per_mol_of_atoms": 0.8, "density_g_per_cm3": 10.48, "volume_Å3_per_atom": 26.0, "magnetic_order": "none", "formation_energy_with_spin_orbit_eV_per_atom": -0.557, "band_gap_with_spin_orbit_eV": 0.0, "states_at_fermi_level_with_spin_orbit_per_eV_per_atom": 0.34, "dimensions_of_bonding": 3, "is_polar": false, "nearest_neighbours_Å": {"Au–Ga": 2.56, "Au–In": 2.72, "Ba–Au": 3.49}, "neighbours": {"Ba": "11 Au at 3.49 to 3.75 Å", "Au1": "1 Ga at 2.57 Å, 1 In at 2.72 Å, 4 Au (2 at 2.86 and 2 at 2.89 Å) and 3 Ba (2 at 3.51 and 1 at 3.63 Å)", "Au2": "1 Ga at 2.56 Å, 1 In at 2.74 Å, 4 Au at 2.86 to 3.23 Å and 4 Ba at 3.49 to 3.75 Å", "In": "6 Au (2 at 2.72 and 4 at 2.74 Å)", "Ga": "6 Au (4 at 2.56 and 2 at 2.57 Å)"}, "lowest_mixture_of_other_formulas": [{"formula": "BaAu5Ga2", "space_group": "Pnma", "share_of_atoms": 0.4, "formation_energy_eV_per_atom": -0.511, "structure_is_by_analogy": true}, {"formula": "BaAu2", "space_group": "P6/mmm", "share_of_atoms": 0.343, "formation_energy_eV_per_atom": -0.816, "structure_is_from": "the Materials Project"}, {"formula": "BaAu3In3", "space_group": "Pmmn", "share_of_atoms": 0.2, "formation_energy_eV_per_atom": -0.584, "structure_is_by_analogy": true}, {"formula": "BaAu5In2", "space_group": "Pnma", "share_of_atoms": 0.057, "formation_energy_eV_per_atom": -0.493, "structure_is_by_analogy": true}], "energy_above_that_mixture_meV_per_atom": 67}, "structure": {"cell": {"a": 12.501, "b": 6.362, "c": 8.383, "beta": 128.75}, "sites": [["Ba", "4i", 0.2515, 0, 0.8068], ["Au", "4i", 0.2526, 0, 0.3742], ["Au", "8j", 0.0311, 0.254, 0.29], ["In", "2a", 0, 0, 0], ["Ga", "2d", 0, 0.5, 0.5]], "relaxed_in": "r²SCAN", "before_relaxation": {"source": "a calculated one from the Alexandria database", "space_group": "C2/m", "cell": {"a": 12.78, "b": 6.296, "c": 8.686, "beta": 129.84}, "sites": [["Ba", "4i", 0.2527, 0, 0.8027], ["Au", "4i", 0.2525, 0, 0.3814], ["Au", "8j", 0.0249, 0.2522, 0.2846], ["In", "2a", 0, 0, 0], ["Ga", "2d", 0, 0.5, 0.5]]}}, "notes_on_the_results": {"notes": ["No lower state came from starting with parallel spins."]}, "run_times": {"relaxation_and_ground_state": ["The learned potential PET-MAD, first guess at the structure, which DFT may not use (10 atoms): 10 s on 4 vCPUs (Intel Xeon).", "r²SCAN single point, 2 runs (10 atoms): 14 s (144 k-points, light settings) and 18 s (45 k-points, spin-polarised) on 4 vCPUs (AMD EPYC).", "r²SCAN single point, 3 runs (10 atoms): from 8 s (144 k-points, spin-polarised, light settings) to 11 s (360 k-points) on 16 vCPUs, summing to 27 s.", "r²SCAN relaxation, 2 runs (10 atoms): 18 s (144 k-points, 6 steps) and 26 s (360 k-points, 5 steps) on 16 vCPUs (AMD EPYC).", "r²SCAN single point with band energies (10 atoms, 180 k-points, bands at 258 k-points): 17 s on 16 vCPUs (AMD EPYC).", "r²SCAN single point with density of states (10 atoms, 75 k-points, 600-point k-mesh for the density of states): 18 s on 16 vCPUs (AMD EPYC).", "r²SCAN+SOC single point with density of states (10 atoms, 75 k-points, 600-point k-mesh for the density of states): 56 s on 16 vCPUs (AMD EPYC).", "Together these used 46 vCPU-minutes."]}}